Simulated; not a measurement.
{"formula": "Sb2TeS2", "space_group": "R3m", "property": "dielectric response", "method": {"name": "r²SCAN perturbation theory for the field, and r²SCAN+rVV10 finite displacements for the vibrations, at 0 K", "program": "dft", "known_error": "In our tests against measurements, in r²SCAN, electronic permittivities of main-group and closed-shell compounds were typically 4% too high (65 crystals), and static ones over 40 were from 6 to 130% too high, the largest worst (8, mostly measured at room temperature)."}, "notes": ["In our tests on crystals that have gaps under 1.5 eV and no Pb or Bi, the electronic permittivity was up to 40% off.", "The indices and the reflectance, at normal incidence, hold well below the gap and above the vibrations, and the polarisability is by Clausius and Mossotti's relation. A single permittivity is a mean over directions, and the single index and the reflectance follow from the mean electronic permittivity. The principal indices are listed lowest first, and the birefringence is their spread.", "Tensors have x along a and y in the plane of a and b, and a Born tensor is that of the atom at its site's listed position, with a row for each direction of the field. An element's sites are numbered in the structure's order.", "The listed frequencies are harmonic, at Γ and transverse, with each degenerate set given once. Stability away from Γ wasn't calculated.", "The static permittivity is for a cell that keeps its shape, so it leaves out any part from a piezoelectric strain.", "The values leave out spin–orbit coupling.", "The remaining notes are on the crystal's structure and ground state.", "Without spin–orbit coupling, a narrow gap in r²SCAN+rVV10 of a compound of Sb, Te, Hg or Tl can be too wide as well as too narrow.", "With spin–orbit coupling a gap in r²SCAN+rVV10 is usually too narrow, so it needn't be nearer the real one than the gap without."], "caution": "Some of these results are doubtful; see the notes after them.", "structure": {"cell": {"a": 4.026, "c": 28.719}, "sites": [["Sb", "3a", 0, 0, 0], ["Sb", "3a", 0, 0, 0.2121], ["Te", "3a", 0, 0, 0.3958], ["S", "3a", 0, 0, 0.6048], ["S", "3a", 0, 0, 0.8312]], "relaxed_in": "r²SCAN+rVV10", "starting_structure": "a calculated one from the Alexandria database"}, "values": {"static_permittivity": 217, "electronic_permittivity": 20.6, "ionic_permittivity": 197, "refractive_index": 4.54, "principal_refractive_indices": [3.561, 4.953, 4.953], "birefringence": 1.392, "reflectance_below_the_gap": 0.408, "electronic_polarisability_Å3_per_formula_unit": 27.8, "static_permittivity_tensor": [[318, 0, 0], [0, 318, 0], [0, 0, 16.7]], "electronic_permittivity_tensor": [[24.5, 0, 0], [0, 24.5, 0], [0, 0, 12.7]], "born_charges_e": [{"site": "Sb1", "mean": 4.52, "tensor": [[5.63, 0, 0], [0, 5.63, 0], [0, 0, 2.29]]}, {"site": "Sb2", "mean": 6.35, "tensor": [[8.29, 0, 0], [0, 8.29, 0], [0, 0, 2.46]]}, {"site": "Te", "mean": -1.75, "tensor": [[-2.56, 0, 0], [0, -2.56, 0], [0, 0, -0.13]]}, {"site": "S1", "mean": -4.71, "tensor": [[-5.59, 0, 0], [0, -5.59, 0], [0, 0, -2.96]]}, {"site": "S2", "mean": -4.4, "tensor": [[-5.77, 0, 0], [0, -5.77, 0], [0, 0, -1.66]]}], "infrared_active_frequencies_cm-1": [35, 77, 85, 135, 191, 210, 221, 251], "permittivity_that_each_adds": [101, 93.0, 0.25, 1.81, 0.03, 0.0, 1.05, 0.02], "other_optical_frequencies_cm-1": [], "highest_polar_longitudinal_frequency_cm-1": 254}, "ground_state": {"method": "r²SCAN+rVV10", "program": "dft", "energy_above_hull_meV_per_atom": 44, "magnetic_order": "none"}, "notes_on_the_results": {"notes": ["The least direct gap is only 0.87 eV in r²SCAN, whose gaps are usually too narrow, so the electronic permittivity and the figures that follow from it may be too large. In our tests r²SCAN's ε∞ was 7% above measurement in GaAs, but 29% in Cu₂O, whose band edge has d states.", "Of the 197 that the ions add to the mean permittivity, 101 comes from the vibration at 35 cm⁻¹ (kinetic energy 78% Sb and 20% Te) and 93.0 from that at 77 cm⁻¹ (61% S and 37% Sb). The polar vibrations' mean frequency, weighted by what each adds and taken over inverse squares, is 45 cm⁻¹.", "The lowest optical vibration's kinetic energy is 78% Sb and 20% Te, and the highest one's 82% S and 17% Sb."]}, "run_times": {"this_property": ["r²SCAN+rVV10 finite-difference Γ-point phonons with their ground state, 2 runs (5 atoms): 26 s (200 k-points) and 56 s (722 k-points) on 16 vCPUs (AMD EPYC).", "r²SCAN DFPT permittivity and Born charges with their ground state (5 atoms, 200 k-points, 1,350-point k-mesh for the density and further k-points of its own for the field's response): 66 s on 16 vCPUs (AMD EPYC).", "Together these used 39 vCPU-minutes."]}}